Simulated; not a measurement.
{"material": "amorphous Y₁O₁.₀₉N₀.₂₇ on monolayer WSe₂", "family": "amorphous insulators on monolayer channels", "design": {"channel": "WSe2", "host": "Y", "guest": null, "share": 0.4, "nitrogen": 0.2}, "what": "one periodic stack of amorphous Y₁O₁.₀₉N₀.₂₇ and monolayer WSe₂, with two interfaces", "formula": "W12Y50H8N14O58Se24", "method": "A stack is periodic, with one perfect trigonal prismatic sheet of 12 formula units between the two faces of a film of the insulator. The film was melted and quenched alone by the learned potential PET-MAD, with every mass set to 25 u, and four hydrogens on each face, which extra anions balance (two H₂O in an oxide). Restraints kept it within 21 Å, the anions apart, and each hydrogen on an anion near its face. That potential, with D3's dispersion, laid the sheet on the film and set the stack's height. Then r²SCAN+rVV10 relaxed its atoms for up to about eight steps at Γ, and r²SCAN at one other k-point lined up the sheet and the film's middle by the potentials at their atoms. The insulator's edges are medians over 6 cells of the glass alone, which PET-MAD quenched and r²SCAN relaxed. They are from PBE0 with 1/ε∞ of exact exchange, in one snapshot of PET-MAD's zero-point and 300 K vibrations. The sheet is cut from the 2H crystal, as r²SCAN+rVV10 relaxes that. Its edges are the free sheet's in HSE06, each moved as spin–orbit coupling moves r²SCAN's. The code is our DFT code, but for the crystal, the spin–orbit shifts and the glass's ε∞, which are VASP's.", "check_against_measurements": {"summary": "This method failed its check, against 20 barriers for holes by photoemission on MoS₂ and WS₂ of one or more layers. A change of insulator was 1.31 eV off (root mean square), where 0.5 was allowed and predicting no change gives 1.28. The values were 1.0 eV off, and the worst, one each of TiO₂ and ZnO, 2.5 eV. Three changes of channel on silica were 0.95 eV off, against 0.57. Six conduction edges by internal photoemission were from 0.4 eV too low to 1.4 eV too high. These figures are from before hydrogen was tethered to the anions in the melt. The channel's gap, which the barrier for electrons subtracts, is unchecked, as are the density, the permittivity and the bonds.", "properties": {}}, "caveats": ["The barriers rest on the dipoles of the film's faces, which the potential and the assumed amount of hydrogen set, and the standard errors leave that out. The potential feels no long-range field, and nothing keeps a film unpolarised. So a stack's barriers are for the film's middle, between faces whose own can differ by 2 eV. An insulator that is grown on a sheet may meet it quite differently, and its screening of the sheet's gap isn't included.", "A stack has a gap if r²SCAN gives it over 0.3 eV at its one k-point. The others are averaged in, and the mean is unsound if they are the majority.", "By our own rule, a cell is partly crystallised if its cations' strongest Bragg peak is over half a perfect crystal's. Glassy ones have 0.15 to 0.4 of it, and some lie between.", "The hybrid's gaps of these glasses can miss those of real films by about 2 eV either way. Silica's is 9.9 eV against a measured 8.9 (Afanas'ev and Stesmans, 2000).", "The quick quench leaves defects in some films, such as molecules of water, or silicon with under four anions."], "this_stack": {"electron_barrier_ev": 2.302, "hole_barrier_ev": -0.265, "r2scan_gap_at_one_k_point_ev": 0.704}, "mean_of_all_stacks": {"electron_barrier_ev": 2.386, "hole_barrier_ev": -0.349, "percent_with_a_gap": 56.25}, "partly_crystallised": false, "strongest_bragg_peak_of_the_cations": 0.294, "closest_pair_across_without_hydrogen": {"atoms": "Se–O", "angstrom": 2.97}, "hydrogens_on_no_anion": 0, "oxygens_with_two_or_more_hydrogens": 0, "quench_ps": 13.8, "structure_from_learned_potential": {"lattice_angstrom": [[11.424, 0.0, 0.0], [-5.712, 9.894, 0.0], [0.0, 0.0, 24.394]], "sites_fractional": [["W", 0.1619, 0.6257, 0.0575], ["Se", 0.8295, 0.2941, 0.9914], ["Se", 0.8308, 0.2927, 0.1287], ["W", 0.3282, 0.9603, 0.0588], ["Se", 0.9939, 0.6252, 0.99], ["Se", 0.0003, 0.6291, 0.1269], ["W", 0.1616, 0.125, 0.0594], ["Se", 0.8287, 0.7929, 0.9907], ["Se", 0.8339, 0.7961, 0.1266], ["W", 0.3258, 0.4577, 0.0583], ["Se", 0.9965, 0.1271, 0.9908], ["Se", 0.9963, 0.1268, 0.1278], ["W", 0.4954, 0.7946, 0.058], ["Se", 0.1605, 0.4583, 0.9892], ["Se", 0.1626, 0.4613, 0.127], ["W", 0.4964, 0.2933, 0.0606], ["Se", 0.1628, 0.9601, 0.9897], ["Se", 0.1622, 0.9586, 0.1279], ["W", 0.6653, 0.6285, 0.0601], ["Se", 0.329, 0.2907, 0.9919], ["Se", 0.3278, 0.2932, 0.1277], ["W", 0.8311, 0.961, 0.0592], ["Se", 0.497, 0.6252, 0.9927], ["Se", 0.4921, 0.6258, 0.125], ["W", 0.6636, 0.1287, 0.06], ["Se", 0.3283, 0.7949, 0.9898], ["Se", 0.3278, 0.7919, 0.1254], ["W", 0.8326, 0.4598, 0.0607], ["Se", 0.4969, 0.129, 0.9919], ["Se", 0.4939, 0.1247, 0.1277], ["W", 0.9973, 0.7939, 0.0583], ["Se", 0.6673, 0.4601, 0.9942], ["Se", 0.6645, 0.4623, 0.1286], ["W", 0.996, 0.2935, 0.0594], ["Se", 0.6656, 0.9636, 0.9916], ["Se", 0.6611, 0.9585, 0.1269], ["O", 0.2242, 0.0548, 0.8186], ["N", 0.6888, 0.2857, 0.5428], ["N", 0.5592, 0.0352, 0.3442], ["Y", 0.3905, 0.6113, 0.4444], ["O", 0.2569, 0.4036, 0.4691], ["O", 0.9373, 0.7261, 0.3609], ["Y", 0.8454, 0.1715, 0.5602], ["Y", 0.9763, 0.9212, 0.3988], ["Y", 0.3964, 0.0752, 0.742], ["O", 0.5322, 0.74, 0.6578], ["O", 0.2315, 0.0524, 0.6857], ["Y", 0.1034, 0.4526, 0.8316], ["O", 0.3866, 0.1976, 0.3111], ["N", 0.8778, 0.5482, 0.4684], ["O", 0.6138, 0.3274, 0.4235], ["Y", 0.3598, 0.2207, 0.6241], ["N", 0.1421, 0.1413, 0.4149], ["Y", 0.5903, 0.9652, 0.6664], ["Y", 0.5398, 0.6303, 0.3165], ["Y", 0.8309, 0.9237, 0.27], ["O", 0.3573, 0.4198, 0.2776], ["Y", 0.2444, 0.394, 0.5545], ["O", 0.4184, 0.7057, 0.26], ["O", 0.8564, 0.9839, 0.565], ["Y", 0.8551, 0.1461, 0.7369], ["O", 0.9965, 0.8207, 0.8454], ["N", 0.9925, 0.8398, 0.6114], ["Y", 0.3532, 0.2583, 0.8536], ["O", 0.3747, 0.8867, 0.6811], ["O", 0.6885, 0.536, 0.6523], ["Y", 0.9895, 0.0195, 0.639], ["N", 0.5296, 0.4542, 0.8878], ["N", 0.2749, 0.3899, 0.8227], ["O", 0.6271, 0.1269, 0.8712], ["O", 0.1076, 0.6946, 0.6919], ["O", 0.8462, 0.2525, 0.652], ["O", 0.7096, 0.8417, 0.3427], ["Y", 0.88, 0.2634, 0.3112], ["Y", 0.4629, 0.1426, 0.3804], ["O", 0.1415, 0.655, 0.3076], ["Y", 0.0327, 0.4746, 0.6702], ["O", 0.7136, 0.0836, 0.4901], ["Y", 0.3684, 0.8188, 0.3316], ["O", 0.6715, 0.297, 0.2519], ["N", 0.176, 0.5066, 0.6078], ["Y", 0.6069, 0.4569, 0.4983], ["Y", 0.6425, 0.8493, 0.52], ["Y", 0.9, 0.8077, 0.5276], ["O", 0.9947, 0.4175, 0.2494], ["O", 0.0957, 0.3301, 0.3375], ["Y", 0.7247, 0.3032, 0.8121], ["O", 0.3378, 0.0564, 0.5716], ["Y", 0.7914, 0.3182, 0.4535], ["O", 0.9206, 0.5265, 0.6118], ["N", 0.6698, 0.7108, 0.2364], ["Y", 0.4803, 0.5962, 0.8355], ["N", 0.0358, 0.9964, 0.3054], ["O", 0.7984, 0.4691, 0.8629], ["Y", 0.5253, 0.0811, 0.5267], ["O", 0.5176, 0.7795, 0.8836], ["O", 0.9493, 0.7132, 0.2366], ["O", 0.5687, 0.5643, 0.422], ["O", 0.3656, 0.9145, 0.8025], ["O", 0.7997, 0.4734, 0.7418], ["O", 0.866, 0.4407, 0.3528], ["N", 0.442, 0.3811, 0.5589], ["Y", 0.8715, 0.513, 0.2641], ["O", 0.2307, 0.8596, 0.3806], ["Y", 0.2047, 0.8865, 0.6267], ["O", 0.9161, 0.3001, 0.8016], ["O", 0.0511, 0.1516, 0.7265], ["O", 0.6882, 0.662, 0.5418], ["N", 0.345, 0.9291, 0.2552], ["Y", 0.6811, 0.978, 0.4028], ["Y", 0.5438, 0.5734, 0.6097], ["O", 0.4994, 0.2647, 0.793], ["Y", 0.2808, 0.7286, 0.7491], ["O", 0.9824, 0.3349, 0.5067], ["O", 0.6329, 0.0882, 0.7492], ["Y", 0.7185, 0.3511, 0.6269], ["Y", 0.3522, 0.7138, 0.6011], ["Y", 0.0683, 0.2835, 0.4274], ["O", 0.1549, 0.6622, 0.829], ["Y", 0.5069, 0.3544, 0.2559], ["Y", 0.9047, 0.6721, 0.6704], ["Y", 0.6842, 0.7848, 0.7323], ["O", 0.7921, 0.9646, 0.7939], ["O", 0.7873, 0.9761, 0.6785], ["Y", 0.8406, 0.63, 0.8096], ["Y", 0.1952, 0.8592, 0.8596], ["O", 0.3841, 0.0742, 0.4627], ["Y", 0.0372, 0.5524, 0.5323], ["O", 0.1646, 0.4955, 0.7436], ["O", 0.3579, 0.6201, 0.3567], ["N", 0.4826, 0.844, 0.4558], ["Y", 0.1123, 0.8477, 0.2866], ["Y", 0.2267, 0.1112, 0.4951], ["Y", 0.2791, 0.8433, 0.4677], ["Y", 0.2057, 0.5069, 0.2818], ["O", 0.4018, 0.4047, 0.6805], ["Y", 0.2319, 0.3509, 0.7325], ["Y", 0.5794, 0.0774, 0.2548], ["Y", 0.1987, 0.2038, 0.3253], ["Y", 0.7395, 0.5446, 0.3866], ["O", 0.8091, 0.8849, 0.4568], ["Y", 0.0467, 0.6263, 0.3901], ["O", 0.1529, 0.1795, 0.5833], ["O", 0.4884, 0.7554, 0.7728], ["Y", 0.5814, 0.4283, 0.7286], ["O", 0.2172, 0.7641, 0.5559], ["O", 0.6547, 0.5117, 0.3051], ["O", 0.8544, 0.1947, 0.3973], ["O", 0.5599, 0.9467, 0.5809], ["O", 0.1775, 0.6187, 0.4555], ["Y", 0.5811, 0.9453, 0.822], ["Y", 0.007, 0.9767, 0.7887], ["O", 0.4356, 0.6385, 0.5429], ["O", 0.899, 0.8092, 0.7347], ["O", 0.5286, 0.2292, 0.6758], ["O", 0.0874, 0.9008, 0.4782], ["N", 0.6388, 0.6047, 0.7828], ["O", 0.7784, 0.0809, 0.2599], ["H", 0.4429, 0.7372, 0.2231], ["H", 0.3164, 0.8623, 0.2232], ["H", 0.7315, 0.6735, 0.2263], ["H", 0.6247, 0.7156, 0.2015], ["H", 0.6277, 0.1437, 0.9098], ["H", 0.6239, 0.4648, 0.8841], ["H", 0.5367, 0.7945, 0.922], ["H", 0.5187, 0.4693, 0.928]]}, "structure_after_r2scan": {"lattice_angstrom": [[11.424, 0.0, 0.0], [-5.712, 9.894, 0.0], [0.0, 0.0, 24.394]], "sites_fractional": [["W", 0.1633, 0.6037, 0.0609], ["Se", 0.832, 0.2728, 0.9939], ["Se", 0.8324, 0.2718, 0.1326], ["W", 0.3301, 0.9381, 0.062], ["Se", 0.9962, 0.6022, 0.9924], ["Se", 0.0001, 0.607, 0.1306], ["W", 0.1641, 0.103, 0.0618], ["Se", 0.8305, 0.7711, 0.9919], ["Se", 0.8343, 0.7712, 0.1298], ["W", 0.3274, 0.4352, 0.0606], ["Se", 0.9975, 0.1044, 0.9937], ["Se", 0.9978, 0.1036, 0.1308], ["W", 0.4971, 0.7731, 0.0614], ["Se", 0.1614, 0.4362, 0.9922], ["Se", 0.1643, 0.4384, 0.1304], ["W", 0.4981, 0.2721, 0.0623], ["Se", 0.1651, 0.9375, 0.9922], ["Se", 0.1623, 0.9355, 0.1306], ["W", 0.6659, 0.6063, 0.0614], ["Se", 0.3304, 0.2685, 0.9929], ["Se", 0.3298, 0.2711, 0.1305], ["W", 0.8316, 0.9365, 0.0619], ["Se", 0.4963, 0.6056, 0.9944], ["Se", 0.4935, 0.6017, 0.1279], ["W", 0.6658, 0.1074, 0.0627], ["Se", 0.3299, 0.7723, 0.9925], ["Se", 0.3294, 0.7705, 0.1294], ["W", 0.8335, 0.4378, 0.0633], ["Se", 0.4976, 0.1059, 0.9942], ["Se", 0.4965, 0.1044, 0.1308], ["W", 0.9975, 0.7703, 0.0606], ["Se", 0.6687, 0.4374, 0.9951], ["Se", 0.6652, 0.4409, 0.1311], ["W", 0.9968, 0.2711, 0.0625], ["Se", 0.6673, 0.9421, 0.9947], ["Se", 0.6641, 0.9376, 0.1306], ["O", 0.2402, 0.0613, 0.8171], ["N", 0.6826, 0.3016, 0.5435], ["N", 0.5518, 0.0462, 0.3469], ["Y", 0.3885, 0.6195, 0.4443], ["O", 0.2494, 0.4162, 0.4698], ["O", 0.9259, 0.737, 0.3556], ["Y", 0.8293, 0.1761, 0.5575], ["Y", 0.9586, 0.9317, 0.3941], ["Y", 0.4036, 0.0762, 0.7425], ["O", 0.5407, 0.7496, 0.6533], ["O", 0.2224, 0.0397, 0.6924], ["Y", 0.1073, 0.4524, 0.8319], ["O", 0.3877, 0.2102, 0.3117], ["N", 0.8646, 0.5753, 0.4725], ["O", 0.6065, 0.3388, 0.424], ["Y", 0.3522, 0.2152, 0.6245], ["N", 0.1348, 0.1476, 0.4138], ["Y", 0.5944, 0.971, 0.6652], ["Y", 0.5386, 0.6477, 0.3185], ["Y", 0.8272, 0.9438, 0.2681], ["O", 0.3628, 0.4399, 0.2774], ["Y", 0.2438, 0.395, 0.5555], ["O", 0.415, 0.7223, 0.2596], ["O", 0.8509, 0.9993, 0.5606], ["Y", 0.8599, 0.1442, 0.7366], ["O", 0.0128, 0.8272, 0.8338], ["N", 0.9893, 0.8373, 0.6026], ["Y", 0.3599, 0.2678, 0.8472], ["O", 0.3751, 0.881, 0.6792], ["O", 0.6864, 0.5315, 0.649], ["Y", 0.9773, 0.016, 0.6296], ["N", 0.5345, 0.4544, 0.8887], ["N", 0.2828, 0.3994, 0.8164], ["O", 0.6397, 0.1264, 0.8714], ["O", 0.1041, 0.6955, 0.6916], ["O", 0.8426, 0.2512, 0.652], ["O", 0.7243, 0.8675, 0.3436], ["Y", 0.8819, 0.2776, 0.3098], ["Y", 0.4446, 0.1431, 0.3839], ["O", 0.1307, 0.6723, 0.3078], ["Y", 0.0244, 0.4726, 0.6754], ["O", 0.7075, 0.1133, 0.4822], ["Y", 0.3609, 0.8318, 0.3309], ["O", 0.6772, 0.3163, 0.254], ["N", 0.2042, 0.4868, 0.6344], ["Y", 0.613, 0.4413, 0.5075], ["Y", 0.6403, 0.8456, 0.5246], ["Y", 0.8887, 0.782, 0.5174], ["O", 0.995, 0.4357, 0.2498], ["O", 0.0976, 0.3435, 0.3363], ["Y", 0.7305, 0.3042, 0.8112], ["O", 0.3317, 0.0484, 0.5734], ["Y", 0.7885, 0.3229, 0.4455], ["O", 0.9241, 0.5214, 0.6112], ["N", 0.6707, 0.7342, 0.2348], ["Y", 0.4865, 0.5986, 0.8318], ["N", 0.0351, 0.0147, 0.3006], ["O", 0.81, 0.4764, 0.8589], ["Y", 0.5229, 0.0922, 0.5272], ["O", 0.5287, 0.7794, 0.8832], ["O", 0.9511, 0.7259, 0.231], ["O", 0.5566, 0.5899, 0.4069], ["O", 0.3725, 0.9157, 0.8028], ["O", 0.804, 0.4675, 0.7371], ["O", 0.8688, 0.4517, 0.3595], ["N", 0.4317, 0.3756, 0.5603], ["Y", 0.8771, 0.5373, 0.2711], ["O", 0.238, 0.8782, 0.3833], ["Y", 0.1998, 0.8824, 0.6278], ["O", 0.9185, 0.297, 0.802], ["O", 0.059, 0.1637, 0.7194], ["O", 0.6746, 0.6588, 0.5416], ["N", 0.3404, 0.944, 0.2521], ["Y", 0.6734, 0.9861, 0.4053], ["Y", 0.5339, 0.5677, 0.6106], ["O", 0.5102, 0.2678, 0.7921], ["Y", 0.2801, 0.73, 0.7504], ["O", 0.9714, 0.3477, 0.5044], ["O", 0.6348, 0.089, 0.7489], ["Y", 0.7173, 0.3487, 0.6303], ["Y", 0.3396, 0.6991, 0.6103], ["Y", 0.067, 0.2961, 0.4262], ["O", 0.1668, 0.667, 0.8342], ["Y", 0.5105, 0.3706, 0.259], ["Y", 0.9021, 0.6732, 0.6631], ["Y", 0.6915, 0.7892, 0.7302], ["O", 0.7919, 0.963, 0.7902], ["O", 0.7886, 0.9766, 0.6771], ["Y", 0.8515, 0.6341, 0.8033], ["Y", 0.2029, 0.8642, 0.8591], ["O", 0.3751, 0.0798, 0.4661], ["Y", 0.018, 0.5579, 0.528], ["O", 0.1548, 0.5047, 0.7484], ["O", 0.3517, 0.6382, 0.3565], ["N", 0.4814, 0.8507, 0.4618], ["Y", 0.1084, 0.8654, 0.2823], ["Y", 0.2069, 0.1021, 0.4951], ["Y", 0.2806, 0.847, 0.4726], ["Y", 0.2052, 0.5235, 0.2838], ["O", 0.4079, 0.3993, 0.6812], ["Y", 0.2313, 0.3729, 0.7201], ["Y", 0.5761, 0.0964, 0.2593], ["Y", 0.1986, 0.2171, 0.325], ["Y", 0.7255, 0.5572, 0.3892], ["O", 0.7958, 0.8788, 0.458], ["Y", 0.0442, 0.6553, 0.3914], ["O", 0.1509, 0.1759, 0.5797], ["O", 0.4893, 0.7542, 0.7705], ["Y", 0.584, 0.4274, 0.7277], ["O", 0.2096, 0.7488, 0.5601], ["O", 0.661, 0.5319, 0.3042], ["O", 0.855, 0.199, 0.3937], ["O", 0.5994, 0.9903, 0.5798], ["O", 0.1645, 0.6286, 0.4548], ["Y", 0.5872, 0.9447, 0.8201], ["Y", 0.0406, 0.9854, 0.7724], ["O", 0.4195, 0.6335, 0.5463], ["O", 0.9005, 0.8086, 0.7273], ["O", 0.5243, 0.2232, 0.6745], ["O", 0.0761, 0.8961, 0.4704], ["N", 0.6461, 0.6055, 0.7809], ["O", 0.7713, 0.0972, 0.2573], ["H", 0.4397, 0.7602, 0.2234], ["H", 0.3115, 0.8713, 0.2221], ["H", 0.7223, 0.6848, 0.2268], ["H", 0.5967, 0.706, 0.2067], ["H", 0.6638, 0.1494, 0.9092], ["H", 0.6279, 0.464, 0.8824], ["H", 0.564, 0.7985, 0.9199], ["H", 0.5342, 0.4808, 0.9282]]}, "definitions": "The barrier for holes is the channel's valence edge less the insulator's, and that for electrons is the insulator's conduction edge less the channel's. By our own rule, the glass's valence edge passes over one filled level for every 20 anions, which in oxides usually puts it 0.2 to 0.7 eV under the highest, and with nitrogen can put it further. Its conduction edge passes over up to as many empty levels that are spread over fewer than ten atoms.", "run_times": ["r²SCAN and HSE06 on the channel in our DFT code, 2 runs (3 to 12 atoms): 24 to 45 s each on 16 vCPUs (AMD EPYC, Intel Xeon).", "melt, quench and vibrations of the glass with PET-MAD, 6 runs (97 atoms): 2,168 to 2,797 s each on 4 vCPUs (AMD EPYC).", "r²SCAN relaxation of the glass in our DFT code, 6 runs (97 atoms): 116 to 589 s each on 16 vCPUs (AMD EPYC, Intel Xeon).", "levels of the glass in our DFT code, once with HSE06 and twice with dielectric-dependent PBE0, 6 runs (97 atoms): 223 to 347 s each on 16 vCPUs (AMD EPYC).", "melt and quench of the film with PET-MAD, 16 runs (130 atoms): 1,766 to 2,475 s each on 4 vCPUs (AMD EPYC).", "relaxation of the sheet on the film with PET-MAD and D3, 16 runs (166 atoms): 445 to 884 s each on 4 vCPUs (AMD EPYC).", "r²SCAN+rVV10 relaxation of the stack in our DFT code, 16 runs (166 atoms): 114 to 439 s each on 16 vCPUs (AMD EPYC, Intel Xeon)."]}